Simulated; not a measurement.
{"formula": "BaCa4Pd5", "space_group": "P4/mmm", "property": "plasma frequency and Fermi velocity", "method": {"name": "r²SCAN", "program": "The DFT code and BoltzTraP2 26.3.1", "known_error": "In our tests on 28 metals, its plasma frequencies missed the measured ones by 13% in the median and were mostly too high, most of all in the magnets Fe and FeSn, at 1.7 and 2.6 times the measured."}, "notes": ["BoltzTraP2 interpolated the bands from 11115 irreducible k-points. The sums over the Fermi surface are at 300 K, without spin–orbit coupling. The plasma frequency is Drude's, unscreened. All electrons are taken to have one mean free path λ, which isn't calculated. Correlations that make electrons heavier are left out."], "values": {"plasma_frequency_eV": 3.18, "rms_fermi_velocity_1e5_m_per_s": 5.59, "resistivity_times_mean_free_path_1e-16_ohm_m2": 29.9, "lowest_plasma_frequency_eV": 3.09, "highest_plasma_frequency_eV": 3.35, "resistivity_times_mean_free_path_along_best_axis_1e-16_ohm_m2": 29.4, "resistivity_times_mean_free_path_along_worst_axis_1e-16_ohm_m2": 30.2}, "structure": {"cell": {"a": 3.575, "c": 17.864}, "sites": [["Ba", "1a", 0, 0, 0], ["Ca", "2g", 0, 0, 0.211], ["Ca", "2g", 0, 0, 0.4036], ["Pd", "1d", 0.5, 0.5, 0.5], ["Pd", "2h", 0.5, 0.5, 0.1239], ["Pd", "2h", 0.5, 0.5, 0.3077]], "relaxed_in": "r²SCAN", "starting_structure": "a calculated one from the Alexandria database"}, "ground_state": {"method": "r²SCAN", "program": "dft", "energy_above_hull_meV_per_atom": 39, "magnetic_order": "none"}, "notes_on_the_results": {"notes": ["The plasma frequency is 3.09 eV in the ab plane and 3.35 along c, with a root mean square of 3.18. On their own k-mesh, these sums have 0.28 states per eV and atom at the Fermi level.", "The resistivity times λ is 30.2 × 10⁻¹⁶ Ω m² in the ab plane and 29.4 along c, with a harmonic mean of 29.9."]}, "run_times": {"this_property": ["r²SCAN single point with band energies (10 atoms, 256 k-points, bands at 45 k-points): 24 s on 4 vCPUs (AMD EPYC).", "r²SCAN single point with band energies, 25 runs (10 atoms, 256 k-points): from 10 s (bands at 108 k-points) to 38 s (bands at 1,112 k-points) on 16 vCPUs (AMD EPYC), summing to 12 min.", "BoltzTraP2, band interpolation and Boltzmann transport, 5 runs (10 atoms, 8 bands): from 7 s (45 irreducible k-points) to 28 s (1,512 irreducible k-points) on 4 vCPUs (AMD EPYC), summing to 69 s.", "BoltzTraP2, band interpolation and Boltzmann transport, 2 runs (10 atoms, 8 bands): 96 s (4,023 irreducible k-points) and 13 min (11,115 irreducible k-points) on 32 vCPUs (AMD EPYC).", "Together these used 11 vCPU-hours."]}}